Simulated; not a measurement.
{"formula": "Ca3Ge2P4", "space_group": "P2_1/c", "property": "point defect", "of": {"defect": "Se on P's site", "site": ["P", "4e", 0.0049, 0.5592, 0.7502]}, "method": {"name": "DD-RSH-CAM supercell at one k-point, with the atoms held where r²SCAN left them after a search in PBEsol, and corrected for its size", "program": "VASP 6.6.1, with our DFT code for the band gap and the permittivities, and pydefect 0.10.1 for the correction", "known_error": "Seventeen donors' levels were 0.19 eV from measured ones on average, but the six deeper than 0.1 eV were 0.4 off and the worst 1.7."}, "notes": ["Only the nearest neighbours are listed, so longer bonds may be left out."], "caution": "Some of these results are doubtful; see the notes after them.", "values": {"host_band_gap_eV": 1.47, "stable_charges": [1, 0, -1], "transition_levels": [{"charges": "+1/0", "above_valence_band_eV": 1.43, "below_conduction_band_eV": 0.04, "kind": "shallow donor"}, {"charges": "0/-1", "above_valence_band_eV": 1.46, "below_conduction_band_eV": 0.01}]}, "structure": {"cell": {"a": 7.127, "b": 17.474, "c": 7.056, "beta": 111.73}, "sites": [["Ca", "4e", 0.2157, 0.1831, 0.0117], ["Ca", "4e", 0.2571, 0.0607, 0.5115], ["Ca", "4e", 0.2622, 0.5596, 0.5043], ["Ge", "4e", 0.2092, 0.6259, 0.0303], ["Ge", "4e", 0.3187, 0.742, 0.9158], ["P", "4e", 0.0049, 0.5592, 0.7502], ["P", "4e", 0.0367, 0.6852, 0.224], ["P", "4e", 0.4905, 0.1974, 0.7731], ["P", "4e", 0.4998, 0.5661, 0.2448]], "relaxed_in": "r²SCAN", "starting_structure": "a measured one from the Crystallography Open Database"}, "ground_state": {"method": "r²SCAN", "program": "our DFT code", "energy_above_hull_meV_per_atom": 0, "magnetic_order": "none"}, "notes_on_the_results": {"notes": ["Charges from +1 to −1 were calculated, in a supercell of 108 atoms whose images lie 11.7 Å apart. There, at one mean-value k-point, away from Γ, VASP relaxed twelve defect structures with PBEsol, and then, with r²SCAN, the best at each charge that the defect held. A relaxation stops, often at its first step in the second functional, once it is predicted to gain under 4 meV more in the first or 8 meV in the second, and that gain is counted. One that runs out of steps may have up to 50 meV left. The size correction (after Kumagai and Oba) uses a static permittivity of 15.0 to 16.5 by axis. Of three sites it is on the one that is lowest at a charge of +1, by 0.52 and 0.59 eV in PBEsol. Its other charges were started only there, and on another site its levels may differ. Of the four sites that P has, only three were calculated.", "VASP then ran DD-RSH-CAM on three of the defect's structures and on the perfect cell, with the atoms held. Those are the states that were stable in r²SCAN or might become so, and the hybrid hasn't tested any other charge. The valence-band top is the perfect cell's highest level, moved by r²SCAN's step from its k-point to the true top, and the gap of 1.5 eV is DD-RSH-CAM's by our DFT code. DD-RSH-CAM's share of exact exchange falls from 100% at short range to 11% at long range, which is the inverse of the crystal's electronic permittivity, and is half way between at 0.4 Å.", "As the Fermi level rises through the gap, the defect's charge goes from +1 to 0, then −1. (+1/0) is shallow: no deeper state of its electron was found, and a hydrogen-like model with a calculated band mass of 0.71 free-electron masses binds it by roughly 0.039 eV. (0/−1) lies 1.46 eV above the valence-band top and 0.01 eV below the conduction-band bottom.", "Counting from the valence-band top, the study from r²SCAN's energies, in HSE06's gap of 1.4 eV, has (+1/0) at 1.29 eV; (0/−1) at 1.31 eV. That puts (+1/0) 0.09 eV and (0/−1) 0.06 eV below HSE06's conduction-band bottom. That study's energy at a charge of 0 isn't plain r²SCAN's, whose self-interaction tends to spread a carrier. The trapped electron's energy is taken from its orbital, as calculated in the same structure without that carrier. Not all of that study's levels are settled.", "At a charge of +1, it has 1 Ge at 2.47 Å and 3 Ca at 2.98 to 3.02 Å, where P had 1 Ge at 2.29 Å and 3 Ca at 2.90 to 2.95 Å. At a charge of −1, it has 5 Ca at 2.79 to 3.08 Å and 1 Ge at 2.81 Å, where P had 1 Ge at 2.29 Å and 5 Ca at 2.90 to 2.95 Å, and lies 0.4 Å off the site.", "A shallow level's depth isn't the hybrid's own, since the model takes its mass and permittivity from the study in r²SCAN. The level (0/−1) lies so near the conduction-band bottom that the charge −1 may not be stable.", "The remaining notes are on the crystal's structure and ground state.", "At its size, the gap in r²SCAN is typically 20 to 40% too narrow, by our tests, and can be under half the real one."]}, "run_times": {"this_property": ["Our DFT code, r²SCAN DFPT permittivity and Born charges with their ground state (36 atoms, 30 k-points, further k-points of its own for the field's response): 7.1 min on 16 vCPUs (AMD EPYC).", "Our DFT code, RPA@r²SCAN dielectric matrix at one q-point with its ground state (36 atoms, 2 k-points, 3,405 empty bands, 100 eV screening cutoff): 6.5 min on 16 vCPUs (AMD EPYC).", "Our DFT code, DD-RSH-CAM single point (36 atoms, 12 k-points): 5.0 min on 32 vCPUs (AMD EPYC).", "Our DFT code, r²SCAN single point (36 atoms, 12 k-points): 24 s on 4 vCPUs (AMD EPYC).", "Our DFT code, HSE06 single point (36 atoms, 12 k-points): 3.9 min on 32 vCPUs (AMD EPYC).", "Our DFT code, r²SCAN single point with band energies (36 atoms, 24 k-points, bands at 4 k-points): 21 s on 16 vCPUs (AMD EPYC).", "Our DFT code, r²SCAN DFPT Γ-point phonons, permittivity and Born charges with their ground state (36 atoms, 30 k-points, further k-points of its own for the field's response): 10 min on 16 vCPUs (AMD EPYC).", "pydefect, finite-size charge corrections, 26 runs: 2 to 8 s each on 4 vCPUs, summing to 1.7 min.", "Its runs, timed or not, include those on the perfect crystal, and the semilocal search for the defect's structures."]}}